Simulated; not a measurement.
{"formula": "FeON", "space_group": "I4/mmm", "property": "band gap and magnetic moments under pressure", "method": {"name": "r²SCAN, from cells of slightly less and more volume with the shape and atoms relaxed, at 0 K", "program": "dft", "known_error": "In our tests of r²SCAN on nine mostly stiff crystals without moments, the gap's dE/d ln V was on average 1.0 eV from the measured one and its dE/dP 7 meV per GPa, though a soft crystal's error per GPa can be many times that, and those tests say nothing of a magnet's slopes."}, "notes": ["The remaining notes are on the crystal's structure and ground state.", "r²SCAN can choose the wrong magnetic order, or give one to a crystal that really has none."], "caution": "The crystal's structure or ground state is in some doubt; see the notes after the results.", "values": {"gap_slope_with_pressure_meV_per_GPa": -7.5, "gap_slope_with_log_volume_eV": 1.14, "least_direct_gap_slope_with_log_volume_eV": 1.14, "log_moment_slope_with_log_volume": 0.19, "hydrostatic_bulk_modulus_GPa": 150}, "structure": {"cell": {"a": 2.929, "c": 14.755}, "sites": [["Fe", "4e", 0, 0, 0.1663], ["O", "4e", 0, 0, 0.3119], ["N", "4e", 0, 0, 0.0387]], "relaxed_in": "r²SCAN", "starting_structure": "a calculated one from the Alexandria database"}, "ground_state": {"method": "r²SCAN", "program": "dft", "energy_above_hull_meV_per_atom": 151, "band_gap_eV": 0.35, "magnetic_order": "antiferromagnetic"}, "notes_on_the_results": {"notes": ["With 1% less and more volume (steps of 0.01 in ln V), and the shape and atoms relaxed, in the same magnetic order, the pressure changes by +1.54 and −1.47 GPa, which is a bulk modulus of 150 GPa. Each 1% of volume changes a by 0.43% and c by 0.14%.", "The r²SCAN gap changes by −12 meV when squeezed and by +11 meV when stretched, so dE/d ln V is 1.14 eV and dE/dP is −7.5 meV per GPa.", "The gap stays direct, so the least direct gap has nearly the same slope.", "The integral of the spin density's size, which is 1.37 μB per atom, changes by −0.20% when squeezed and by +0.19% when stretched, so d ln m/d ln V is 0.19.", "The remaining notes are on the crystal's structure and ground state.", "The crystal's relaxation began in space group Fmmm with 6 atoms in the primitive cell, and ended within 0.03 Å of the higher symmetry of space group I4/mmm.", "In its magnetic order, a distortion strains the crystal by up to 0.5% and shifts atoms by up to 0.01 Å, which is averaged out in the structure that is given.", "Without a U, the gap in r²SCAN of a compound with moments on an open d shell can be several times too narrow."]}, "run_times": {"this_property": ["r²SCAN relaxation in a fixed cell, 9 runs (12 atoms, 336 k-points, spin-polarised): from 10 s (1 step) to 30 s (5 steps) on 16 vCPUs (AMD EPYC), summing to 3.1 min.", "r²SCAN single point with band energies, 3 runs (12 atoms, 336 k-points, bands at 85 k-points, spin-polarised): 12 to 14 s each on 16 vCPUs (AMD EPYC), summing to 40 s.", "Together these used 60 vCPU-minutes."]}}